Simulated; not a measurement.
{"formula": "Ba2CaMg3", "space_group": "P4/mmm", "property": "electric field gradients and quadrupole couplings", "method": {"name": "r²SCAN", "program": "dft", "known_error": "In our tests on 74 crystals, 83 quadrupole couplings of various elements lay typically 10% from the measured ones, and within 25% four times in five, though small ones can be far off."}, "notes": ["The gradients are for atoms at rest. Vzz is the tensor's principal value of largest size. A coupling is the size of eQVzz/h, for the isotope's tabulated quadrupole moment Q (Stone, IAEA, INDC(NDS)-0833, 2021). A site's number counts its element's sites in the structure's order."], "caution": "Some of these results are doubtful; see the notes after them.", "values": {"sites": {"Ba": {"Vzz_1e21_V_per_m2": -3.63, "asymmetry": 0.0, "isotope": "137Ba", "quadrupole_coupling_size_MHz": 20.7, "highest_NQR_line_MHz": 10.4}, "Ca": {"Vzz_1e21_V_per_m2": 1.07, "asymmetry": 0.0, "isotope": "43Ca", "quadrupole_coupling_size_MHz": 1.06, "highest_NQR_line_MHz": 0.227}, "Mg1": {"Vzz_1e21_V_per_m2": 0.04, "asymmetry": 0.0, "Vzz_axis": "along c", "isotope": "25Mg", "quadrupole_coupling_size_MHz": 0.207, "highest_NQR_line_MHz": 0.062}, "Mg2": {"Vzz_1e21_V_per_m2": -0.09, "asymmetry": 0.0, "Vzz_axis": "along c (towards a neighbouring Mg)", "isotope": "25Mg", "quadrupole_coupling_size_MHz": 0.418, "highest_NQR_line_MHz": 0.126}}}, "structure": {"cell": {"a": 4.21, "c": 12.912}, "sites": [["Ba", "2g", 0, 0, 0.3208], ["Ca", "1a", 0, 0, 0], ["Mg", "1d", 0.5, 0.5, 0.5], ["Mg", "2h", 0.5, 0.5, 0.1366]], "relaxed_in": "r²SCAN", "starting_structure": "a calculated one from the Alexandria database"}, "ground_state": {"method": "r²SCAN", "program": "dft", "energy_above_hull_meV_per_atom": 37, "magnetic_order": "none"}, "notes_on_the_results": {"notes": ["At Mg1, a coarser mesh of k-points changes the gradient by 39%.", "At Mg2, a coarser mesh of k-points changes the gradient by 8%.", "At Ba and Ca, a coarser mesh of k-points may change the gradient by up to a quarter, or by 0.04 × 10²¹ V/m² where it is small."]}, "run_times": {"this_property": ["r²SCAN single point with electric field gradients (6 atoms, 1,800 k-points): 10 s on 16 vCPUs (AMD EPYC).", "r²SCAN single point with electric field gradients (6 atoms, 864 k-points): 12 s on 4 vCPUs (AMD EPYC).", "Together these used 3.5 vCPU-minutes."]}}